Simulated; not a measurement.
{"formula": "Ca3Cu2Zn2P4", "space_group": "P-3m1", "property": "phonon spectrum", "method": {"name": "harmonic phonons by finite displacements in r²SCAN", "program": "The DFT code for the forces and phonopy 4.13 for the interpolation, with our own scripts for the force constants and sums", "known_error": "In our tests of r²SCAN on insulators without moments, the highest optical frequency at Γ, without any longitudinal shift, was typically 1.3% from the measured one (91 crystals) and the entropy at 298 K 1.2% (62), with nine in ten within about 6 and 4%, but one soft polar mode was 30% too low."}, "notes": ["The force constants are from frozen waves at 8 distinct wavevectors, on a superlattice that is at least 16 Å across. The softest waves were calculated again with more k-points.", "The sums over the modes are given whether or not the crystal survives to each temperature, and leave out anharmonicity and thermal expansion.", "An instability between the calculated wavevectors could be missed, as could a weak one to a uniform strain.", "The Debye temperature is that of a Debye spectrum with the same mean frequency, and can lie far from the usual one, which rests on the sound waves.", "The dispersion's lines are in the reciprocal axes of the conventional cell, and run from Γ up to the wave that doubles the primitive cell. A point with * is interpolated, which is least sure for the lowest branches, and can make a real mode imaginary. Without the LO–TO splitting, its longitudinal modes may be too low at ζ = 0, and any interpolated point is less sure."], "caution": "Some of these results are doubtful; see the notes after them.", "values": {"has_imaginary_modes": false, "highest_frequency_cm-1": 353, "optical_frequencies_at_gamma_cm-1": [63, 63, 70, 70, 97, 97, 98, 108, 134, 156, 156, 166, 166, 170, 174, 174, 188, 212, 246, 256, 272, 272, 283, 283, 292, 299, 299, 299, 299, 322], "frequencies_at_zone_boundary_cm-1": {"A": [34, 34, 37, 37, 57, 61, 85, 85, 92, 92, 118, 134, 157, 157, 165, 165, 166, 174, 174, 199, 234, 261, 272, 272, 283, 283, 288, 290, 299, 299, 300, 300, 322], "M": [87, 94, 107, 115, 119, 120, 121, 122, 137, 142, 155, 161, 161, 163, 166, 169, 175, 181, 186, 192, 206, 222, 228, 250, 269, 285, 297, 320, 323, 323, 330, 341, 341], "L": [87, 92, 110, 115, 118, 119, 121, 122, 137, 142, 155, 161, 162, 163, 163, 172, 176, 180, 187, 191, 207, 218, 231, 250, 269, 285, 297, 320, 323, 323, 330, 341, 341]}, "dispersion_cm-1": {"(ζ, 0, 0)": {"ζ = 0": [0, 0, 0, 63, 63, 70, 70, 97, 97, 98, 108, 134, 156, 156, 166, 166, 170, 174, 174, 188, 212, 246, 256, 272, 272, 283, 283, 292, 299, 299, 299, 299, 322], "ζ = 1/4": [74, 75, 85, 92, 95, 99, 113, 119, 125, 129, 141, 144, 159, 164, 169, 171, 181, 184, 187, 194, 206, 216, 223, 240, 280, 288, 291, 311, 314, 319, 323, 328, 337], "ζ = 1/2": [87, 94, 107, 115, 119, 120, 121, 122, 137, 142, 155, 161, 161, 163, 166, 169, 175, 181, 186, 192, 206, 222, 228, 250, 269, 285, 297, 320, 323, 323, 330, 341, 341]}, "(ζ, ζ, 0)": {"ζ = 0": [0, 0, 0, 63, 63, 70, 70, 97, 97, 98, 108, 134, 156, 156, 166, 166, 170, 174, 174, 188, 212, 246, 256, 272, 272, 283, 283, 292, 299, 299, 299, 299, 322], "ζ = 1/3*": [107, 107, 107, 115, 115, 137, 140, 140, 143, 146, 157, 157, 166, 170, 170, 175, 183, 185, 185, 200, 200, 207, 207, 255, 255, 308, 308, 317, 317, 320, 335, 352, 353], "ζ = 1/2": [87, 94, 107, 115, 119, 120, 121, 122, 137, 142, 155, 161, 161, 163, 166, 169, 175, 181, 186, 192, 206, 222, 228, 250, 269, 285, 297, 320, 323, 323, 330, 341, 341]}, "(0, 0, ζ)": {"ζ = 0": [0, 0, 0, 63, 63, 70, 70, 97, 97, 98, 108, 134, 156, 156, 166, 166, 170, 174, 174, 188, 212, 246, 256, 272, 272, 283, 283, 292, 299, 299, 299, 299, 322], "ζ = 1/4*": [18, 18, 32, 52, 52, 79, 79, 82, 96, 96, 115, 134, 156, 156, 165, 165, 167, 174, 174, 194, 238, 243, 261, 272, 272, 283, 283, 296, 299, 299, 299, 299, 324], "ζ = 1/2": [34, 34, 37, 37, 57, 61, 85, 85, 92, 92, 118, 134, 157, 157, 165, 165, 166, 174, 174, 199, 234, 261, 272, 272, 283, 283, 288, 290, 299, 299, 300, 300, 322]}}, "density_of_states": {"bin_width_cm-1": 20, "percent_of_modes": [0, 0, 1, 2, 7, 10, 10, 6, 14, 10, 6, 3, 2, 3, 5, 9, 7, 3]}, "mean_frequency_cm-1": 197, "mean_frequency_by_element_cm-1": {"Ca": 178, "Cu": 150, "Zn": 137, "P": 265}, "debye_temperature_of_the_mean_frequency_K": 378, "widest_gap_cm-1": 0, "zero_point_energy_meV_per_atom": 36.6, "vibrational_free_energy_meV_per_atom": {"50 K": 36, "100 K": 34, "200 K": 18, "298 K": -8, "600 K": -129, "1000 K": -349}, "vibrational_entropy_J_per_K_mol_atoms": {"50 K": 2.0, "100 K": 8.5, "200 K": 20.8, "298 K": 29.6, "600 K": 46.2, "1000 K": 58.8}, "isochoric_heat_capacity_J_per_K_mol_atoms": {"50 K": 5.3, "100 K": 13.8, "200 K": 20.8, "298 K": 22.9, "600 K": 24.4, "1000 K": 24.7}, "isochoric_specific_heat_at_298_K_J_per_g_K": 0.502, "mean_on_site_force_constant_N_per_m": {"Ca": 79, "Cu": 98, "Zn": 85, "P": 138}, "rms_displacement_along_one_axis_at_298_K_Å": {"Ca": 0.088, "Cu": 0.088, "Zn": 0.095, "P": 0.08}, "rms_displacement_along_one_axis_at_0_K_Å": {"Ca": 0.05, "Cu": 0.045, "Zn": 0.047, "P": 0.049}, "rms_displacement_by_axis_at_298_K_Å": {"Ca": {"c": 0.088, "perpendicular to c": 0.088}, "Cu": {"c": 0.099, "perpendicular to c": 0.081}, "Zn": {"c": 0.101, "perpendicular to c": 0.092}, "P": {"c": 0.091, "perpendicular to c": 0.075}}}, "structure": {"cell": {"a": 4.014, "c": 14.674}, "sites": [["Ca", "1a", 0, 0, 0], ["Ca", "2c", 0, 0, 0.268], ["Cu", "2d", "1/3", "2/3", 0.1352], ["Zn", "2d", "1/3", "2/3", 0.562], ["P", "2d", "1/3", "2/3", 0.3903], ["P", "2d", "1/3", "2/3", 0.8658]], "relaxed_in": "r²SCAN", "starting_structure": "a measured one from the Crystallography Open Database"}, "ground_state": {"method": "r²SCAN", "program": "dft", "energy_above_hull_meV_per_atom": 0, "magnetic_order": "none"}, "notes_on_the_results": {"notes": ["With so small a gap the electrons are smeared by 0.15 eV, as a metal's are, which can put some of them across it.", "The band gap in r²SCAN is too small for Born charges, so the LO–TO splitting is left out near Γ, and the top of each band of modes may be too low. So may the highest frequency, and any gap between the bands may be too wide or not be real.", "The zone's boundary is listed only where a wave doubles the cell. The softest mode there has 40% of its kinetic energy on Cu, 28% on Ca and 23% on P, and moves the atoms mostly perpendicular to c.", "The spectrum has no gap wider than 6 cm⁻¹.", "The remaining notes are on the crystal's structure and ground state.", "In r²SCAN, a gap as narrow as this crystal's is often half the real one, or less."]}, "run_times": {"this_property": ["r²SCAN single point (11 atoms, 576 k-points): 27 s on 4 vCPUs (AMD EPYC).", "r²SCAN single point, 18 runs: from 32 s (11 atoms, 576 k-points) to 2.0 min (22 atoms, 288 k-points) on 16 vCPUs (AMD EPYC), summing to 15 min.", "r²SCAN single point, 71 runs: from 15 s (11 atoms, 1,536 k-points) to 3.6 min (22 atoms, 768 k-points) on 16 vCPUs (AMD EPYC), summing to 2.6 h.", "phonopy, phonon spectrum and thermal properties from given force constants (11 atoms): 2 s on 4 vCPUs (AMD EPYC).", "phonopy, phonon density of states from given force constants (11 atoms): 2 s on 4 vCPUs (AMD EPYC).", "phonopy, phonon dispersion from given force constants (11 atoms): 3 s on 4 vCPUs (AMD EPYC).", "Together these used 45 vCPU-hours."]}}